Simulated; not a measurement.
{"reaction": "Ti(NMe2)4 + SiH4 → TiH(NMe2)3 + SiH3(NMe2)", "what": "Exchange of NMe2 in tetrakis(dimethylamido)titanium (TDMAT) with SiH4, giving the hydride and SiH3–NMe2, in the gas", "ligands": {"NMe2": "dimethylamido"}, "about": "Each species is calculated as one uncharged molecule in vacuum, in its lowest form found, whatever its form in a real solid, liquid or vapour. Molecules are chosen to fill series, and some have never been made.", "series": ["Exchange of X in TiX4 with SiH4, giving the hydride and SiH3–X, in the gas", "Exchange of NMe2 in Ti(NMe2)4 with a co-reactant, in the gas"], "method": {"program": "The DFT code, in Gaussian basis sets, with all electrons and scalar relativity (X2C).", "structures": "Shapes, conformers and spins were searched with the learned potential OrbMol-v2. The lowest few of each spin were then relaxed in PBE0-D3(BJ), which also gave the harmonic vibrations. That used x2c-TZVPPall on C and H, and the energies' basis on other atoms.", "energies": "Single points on those structures, each with a search for lower electronic states, in x2c-TZVPPall (quadruple zeta from K on) with added diffuse functions, and with no counterpoise correction. Open shells are unrestricted, and so is a singlet where that lowers it. Each species has the spin that is lowest in ωB97M-V, which is the main method. ωB97M(2) is a double hybrid.", "CCSD(T)": "On restricted Hartree–Fock orbitals, in x2c-TZVPPall, plus MP2's change on going to x2c-QZVPPall with added diffuse functions. Hf to Hg instead have cc-pwCVTZ-PP and cc-pwCVQZ-PP, with core potentials. The valence is correlated, with any shells just under it, and the rest is frozen. It isn't extrapolated to a complete basis.", "thermal_terms": "An ideal gas at 1 bar, of rigid rotors with PBE0-D3(BJ)'s unscaled harmonic vibrations. The entropy of modes under about 100 cm⁻¹ is damped by Grimme's formula. Only one conformer counts, so entropies and free energies of floppy molecules are rough. All the methods share these terms, and the spin–orbit shift.", "charges_and_bond_orders": "Intrinsic charges and spin populations come from the DFT code's own form of intrinsic atomic orbitals, and bond orders are Wiberg–Mayer indices in similar orbitals.", "spin_orbit_coupling": "Only degenerate radicals' first-order lowering is counted, from their PBE0 orbitals, or for a free atom from the DFT code's built-in PBE atom."}, "check_against_measurements": "This reaction counts as unchecked, as the check had too few cases like it. On 30 measured exchange enthalpies (nearly all the mean, per ligand, of replacing all of a centre's halides, methyls or hydrides with HF or water), ωB97M-V is off by a mean of 5 kJ/mol (11%), and passes the marks that were set beforehand.", "check_of_the_search": "Of 139 random reactions that were searched again, with 2.5 times the effort and other random starts, 0 of 263 species and 2 of 32 saddles came out over 4 kJ/mol lower. The largest fall in a barrier was 41 kJ/mol (13%). The reaction enthalpies moved by a mean of 0.1 kJ/mol (0.04%). That leaves out 1 whose repeat hadn't ended.", "products_less_reactants": {"enthalpy_at_298_K_kJ_per_mol": {"ωB97M-V": 47.5, "PBE0-D3(BJ)": 56.3, "r²SCAN-D4": 60.7, "ωB97M(2)": 55.3, "CCSD(T)": 59.9}, "agreement": "The 5 values agree on its sign. They span 13 kJ/mol, or 28% of ωB97M-V's.", "its_parts_kJ_per_mol": {"ωB97M-V electronic energy": 47.5, "spin–orbit shift": 0.0, "PBE0-D3(BJ) zero-point energy": 4.0, "heating to 298 K": -3.9}, "PBE0-D3(BJ)_entropy_at_298_K_J_per_mol_K": 28, "ωB97M-V_Gibbs_energy_at_1_bar_kJ_per_mol": {"298 K": 39, "500 K": 31, "700 K": 22}, "D3(BJ)_dispersion's_part_of_PBE0's_value_kJ_per_mol": 11.2}, "barrier": {"path": "One step, in the reactant's spin, in which one molecule of silane passes a hydrogen to the centre and takes the ligand, through a four-membered ring. No other mechanism was searched, and one may be faster.", "no_result": "In 32 tries the learned potential OrbMol-v2 found no saddle point that joins these reactants and products. That doesn't show that there is none."}, "species": [{"species": "Ti(NMe2)4", "name": "tetrakis(dimethylamido)titanium (TDMAT)", "formula": "C8H24N4Ti", "spin": "singlet", "starts_relaxed": {"by the learned potential": 32, "by DFT, until clearly higher": 1}, "in_PBE0-D3(BJ)": {"bonds_to_the_centre": [{"ligand": "NMe2", "count": 4, "distances_Å": {"Ti–N": 1.903}, "bond_order": 0.95, "relaxed_force_constant_N_per_m": 297, "ligand's_intrinsic_charge_e": -0.33}], "angles_degrees": {"N–Ti–N": [109, 110]}, "centre's_charge_e": {"intrinsic": 1.33, "Bader": 2.12}, "dipole_moment_D": 0.01, "highest_filled_level_eV": -5.78, "orbital_gap_eV": 5.34, "zero_point_energy_kJ_per_mol": 855.4, "entropy_at_298_K_J_per_mol_K": 607, "strongest_harmonic_infrared_bands_[cm⁻¹,km/mol]": [[601, 274], [993, 619], [1292, 217], [2964, 1028], [2997, 401]], "atoms_Å": "Ti 0.000 0.000 0.000; C -1.361 -0.550 -2.479; N -1.520 -0.034 -1.143; C -2.874 0.354 -0.856; H -2.006 -1.423 -2.659; H -1.615 0.203 -3.240; H -0.328 -0.861 -2.655; H -3.223 1.143 -1.538; H -2.958 0.728 0.165; H -3.569 -0.493 -0.962; C 0.162 -2.879 -0.083; N 0.926 -1.658 -0.118; C 2.335 -1.890 -0.283; H 0.453 -3.517 0.764; H -0.906 -2.666 0.014; H 0.300 -3.472 -0.999; H 2.879 -0.946 -0.318; H 2.549 -2.435 -1.215; H 2.746 -2.490 0.542; C 1.137 2.187 -1.745; N 1.159 1.412 -0.535; C 2.191 1.835 0.377; H 0.338 1.847 -2.404; H 2.087 2.108 -2.294; H 0.972 3.255 -1.540; H 2.161 1.245 1.298; H 3.194 1.717 -0.060; H 2.080 2.893 0.657; C -0.596 -0.659 2.886; N -0.565 0.277 1.796; C -0.994 1.596 2.184; H -0.255 -1.642 2.559; H 0.053 -0.338 3.715; H -1.610 -0.770 3.296; H -0.932 2.290 1.341; H -2.036 1.597 2.539; H -0.374 2.004 2.996"}}, {"species": "SiH4", "name": "silane", "formula": "H4Si", "smiles": "[SiH4]", "spin": "singlet"}, {"species": "TiH(NMe2)3", "name": "tris(dimethylamido)hydridotitanium", "formula": "C6H19N3Ti", "spin": "singlet", "starts_relaxed": {"by the learned potential": 32, "by DFT, until clearly higher": 1}, "in_PBE0-D3(BJ)": {"bonds_to_the_centre": [{"ligand": "H", "count": 1, "distances_Å": {"Ti–H": 1.736}, "bond_order": 0.77, "relaxed_force_constant_N_per_m": 151, "ligand's_intrinsic_charge_e": -0.39}, {"ligand": "NMe2", "count": 3, "distances_Å": {"Ti–N": 1.88}, "bond_order": 1.03, "relaxed_force_constant_N_per_m": 323, "ligand's_intrinsic_charge_e": -0.28}], "angles_degrees": {"H–Ti–N": [107], "N–Ti–N": [112]}, "centre's_charge_e": {"intrinsic": 1.22, "Bader": 2.03}, "dipole_moment_D": 1.99, "highest_filled_level_eV": -6.28, "orbital_gap_eV": 5.75, "zero_point_energy_kJ_per_mol": 659.5, "entropy_at_298_K_J_per_mol_K": 513, "strongest_harmonic_infrared_bands_[cm⁻¹,km/mol]": [[640, 269], [985, 409], [1647, 376], [2977, 563], [3018, 201]], "atoms_Å": "Ti 0.000 0.000 0.000; H -0.969 1.381 0.409; C 2.142 0.970 1.492; N 1.290 -0.187 1.354; C 1.583 -1.230 2.295; H 3.198 0.719 1.324; H 1.864 1.745 0.768; H 2.057 1.420 2.490; H 0.915 -2.079 2.145; H 1.470 -0.883 3.332; H 2.615 -1.591 2.184; C 2.153 0.474 -2.105; N 0.792 0.356 -1.667; C -0.174 0.581 -2.716; H 2.838 0.292 -1.276; H 2.363 1.473 -2.511; H 2.384 -0.253 -2.896; H -1.195 0.501 -2.327; H -0.074 1.583 -3.151; H -0.069 -0.152 -3.529; C -1.833 -1.741 1.169; N -1.149 -1.486 -0.077; C -1.508 -2.400 -1.125; H -1.544 -1.004 1.927; H -2.922 -1.672 1.055; H -1.597 -2.738 1.566; H -0.964 -2.164 -2.040; H -1.269 -3.437 -0.850; H -2.584 -2.361 -1.345"}}, {"species": "SiH3(NMe2)", "name": "(dimethylamino)silane", "formula": "C2H9NSi", "spin": "singlet", "starts_relaxed": {"by the learned potential": 16, "by DFT, until clearly higher": 1}, "in_PBE0-D3(BJ)": {"bonds_to_the_centre": [{"ligand": "H", "count": 2, "distances_Å": {"Si–H": 1.485}, "bond_order": 0.95, "relaxed_force_constant_N_per_m": 281, "ligand's_intrinsic_charge_e": -0.14}, {"ligand": "H", "count": 1, "distances_Å": {"Si–H": 1.497}, "bond_order": 0.89, "relaxed_force_constant_N_per_m": 265, "ligand's_intrinsic_charge_e": -0.17}, {"ligand": "NMe2", "count": 1, "distances_Å": {"Si–N": 1.717}, "bond_order": 0.89, "relaxed_force_constant_N_per_m": 412, "ligand's_intrinsic_charge_e": -0.34}], "angles_degrees": {"H–Si–H": [107, 111], "H–Si–N": [108, 115]}, "centre's_charge_e": {"intrinsic": 0.79, "Bader": 2.82}, "dipole_moment_D": 0.99, "highest_filled_level_eV": -6.41, "orbital_gap_eV": 6.18, "zero_point_energy_kJ_per_mol": 281.1, "entropy_at_298_K_J_per_mol_K": 327, "strongest_harmonic_infrared_bands_[cm⁻¹,km/mol]": [[968, 325], [2151, 180], [2220, 212], [2979, 172], [3036, 86]], "atoms_Å": "Si 0.000 0.000 0.000; H 1.005 0.355 1.035; H -0.252 1.139 -0.920; H 0.577 -1.113 -0.817; C -2.717 -0.408 0.069; N -1.474 -0.368 0.800; C -1.480 -1.180 1.992; H -3.546 -0.082 0.707; H -2.961 -1.416 -0.300; H -2.676 0.263 -0.791; H -0.539 -1.070 2.533; H -1.625 -2.249 1.778; H -2.289 -0.866 2.663"}}], "run_times": ["search over shapes, conformers and spins, with the learned potential OrbMol-v2, 4 runs (5 to 37 atoms): 10 to 394 s each on 4 vCPUs (AMD EPYC).", "PBE0-D3(BJ) relaxations and vibrations, in the DFT code, 2 runs (29 to 37 atoms): 170 to 271 s each on 16 vCPUs (AMD EPYC).", "single points in four functionals, with PBE0's charges and bond orders, in the DFT code, 2 runs (29 to 37 atoms): 100 to 185 s each on 16 vCPUs (AMD EPYC).", "PBE0-D3(BJ) relaxations and vibrations, in the DFT code, 2 runs (5 to 13 atoms): 10 to 25 s each on 4 vCPUs (AMD EPYC).", "single points in four functionals, with PBE0's charges and bond orders, in the DFT code, 2 runs (5 to 13 atoms): 12 to 33 s each on 4 vCPUs (AMD EPYC).", "CCSD(T) in a triple-zeta basis, and MP2 in a quadruple-zeta one, in the DFT code (37 atoms): 105 s on one H100.", "CCSD(T) in a triple-zeta basis, and MP2 in a quadruple-zeta one, in the DFT code (5 atoms): 5 s on 4 vCPUs (AMD EPYC).", "CCSD(T) in a triple-zeta basis, and MP2 in a quadruple-zeta one, in the DFT code (29 atoms): 39 s on one H200.", "CCSD(T) in a triple-zeta basis, and MP2 in a quadruple-zeta one, in the DFT code (13 atoms): 14 s on 16 vCPUs (AMD EPYC).", "search for the saddle point, with the learned potential OrbMol-v2 (42 atoms): 2,327 s on 4 vCPUs (AMD EPYC)."]}